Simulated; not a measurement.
{"formula": "SnSeS", "space_group": "P3m1", "property": "Seebeck coefficient against doping and temperature", "of": {"carriers": "electrons"}, "method": {"name": "Boltzmann equation at a constant relaxation time, on HSE06's bands with spin–orbit coupling, as our own script fitted them to its levels and r²SCAN's", "program": "The DFT code and BoltzTraP2 26.3.1", "known_error": "In our only tests with gaps over 1 eV in r²SCAN, on three oxides and TiCoSb, whose gaps reach 2.2 eV, it fell short of all 14 measured coefficients, typically by a third."}, "notes": ["BoltzTraP2 interpolated the bands from 494 k-points that symmetry leaves distinct, and misses further points near the edges by about 2 meV.", "Each mass is that of one parabolic band with as many electrons and the same conductivity or Seebeck coefficient.", "The values without an axis are for grains of all orientations side by side.", "While one sign of carrier conducts, the coefficient depends on how the relaxation time changes with energy, and not on its length. The second set of values has scattering in proportion to the density of states, which in doped crystals missed measurements by more, nearly always falling short, and sometimes had the wrong sign.", "The highest power factor is sought among the dopings of 10¹⁷ to 10²¹ per cm³ that give the coefficient the carriers' own sign, and leave the Fermi level within 0.5 eV of the gap.", "Doping only moves the Fermi level in the static crystal's bands, which is crude at 10²¹ per cm³. Phonon drag and polarons are left out, and whether the crystal can be so doped or so heated isn't calculated.", "The remaining notes are on the crystal's structure and ground state.", "The gap in r²SCAN+rVV10 is typically 20 to 30% too narrow, by our tests.", "With spin–orbit coupling a gap in r²SCAN+rVV10 is usually too narrow, so it needn't be nearer the real one than the gap without."], "structure": {"cell": {"a": 3.744, "c": 6.097}, "sites": [["Sn", "1a", 0, 0, 0], ["Se", "1b", "1/3", "2/3", 0.2611], ["S", "1c", "2/3", "1/3", 0.7624]], "relaxed_in": "r²SCAN+rVV10", "starting_structure": "a calculated one from the Materials Project"}, "values": {"net_doping_per_cm3": [1e+18, 1e+19, 1e+20, 1e+21], "seebeck_coefficient_microvolt_per_K": {"300 K": [-545, -348, -165, -41], "600 K": [-633, -435, -242, -79], "900 K": [-682, -484, -288, -111]}, "seebeck_coefficient_with_scattering_by_density_of_states_microvolt_per_K": {"300 K": [-488, -293, -122, -24], "600 K": [-586, -389, -200, -51], "900 K": [-638, -440, -246, -76]}, "seebeck_coefficient_by_axis_microvolt_per_K": {"a": {"300 K": [-549, -352, -169, -42], "600 K": [-638, -440, -246, -82], "900 K": [-686, -489, -293, -115]}, "c": {"300 K": [-527, -330, -146, -31], "600 K": [-610, -412, -219, -57], "900 K": [-654, -456, -260, -80]}}, "conductivity_over_relaxation_time_1e18_per_ohm_m_s": {"300 K": [0.07, 0.7, 6.8, 60], "600 K": [0.066, 0.66, 6.5, 58], "900 K": [0.062, 0.62, 6.2, 56]}, "conductivity_over_relaxation_time_by_axis_1e18_per_ohm_m_s": {"a": {"300 K": [0.085, 0.85, 8.5, 79], "600 K": [0.083, 0.83, 8.2, 77], "900 K": [0.08, 0.8, 8.0, 75]}, "c": {"300 K": [0.04, 0.39, 3.5, 22], "600 K": [0.031, 0.31, 3.0, 21], "900 K": [0.026, 0.26, 2.5, 19]}}, "undoped_seebeck_coefficient_microvolt_per_K": {"900 K": -513}, "undoped_seebeck_coefficient_with_scattering_by_density_of_states_microvolt_per_K": {"900 K": -653}, "undoped_seebeck_coefficient_by_axis_microvolt_per_K": {"a": {"900 K": -504}, "c": {"900 K": -567}}, "undoped_conductivity_over_relaxation_time_1e18_per_ohm_m_s": {"900 K": 0.0018}, "undoped_conductivity_over_relaxation_time_by_axis_1e18_per_ohm_m_s": {"a": {"900 K": 0.0024}, "c": {"900 K": 0.00074}}, "undoped_carriers_of_each_sign_per_cm3": {"900 K": 2.3e+16}, "fermi_level_above_the_conduction_band_bottom_eV": {"300 K": [-0.1, -0.03, 0.04, 0.23], "600 K": [-0.25, -0.13, 0.0, 0.22], "900 K": [-0.43, -0.25, -0.06, 0.21]}, "conductivity_mass_in_electron_masses": {"300 K": [0.4, 0.4, 0.41, 0.47], "600 K": [0.43, 0.43, 0.43, 0.48], "900 K": [0.45, 0.45, 0.46, 0.5]}, "seebeck_mass_in_electron_masses": {"300 K": [1.5, 1.5, 1.5, 1.4], "600 K": [1.5, 1.5, 1.5, 1.4], "900 K": [1.4, 1.4, 1.4, 1.4]}, "highest_power_factor_over_relaxation_time_1e10_W_per_m_K2_s": {"300 K": 19, "600 K": 46, "900 K": 75}, "doping_at_that_power_factor_per_cm3": {"300 K": 2e+20, "600 K": 3e+20, "900 K": 5e+20}, "seebeck_coefficient_at_that_power_factor_microvolt_per_K": {"300 K": -136, "600 K": -150, "900 K": -157}, "gap_of_these_bands_eV": 1.48}, "ground_state": {"method": "r²SCAN+rVV10", "program": "dft", "energy_above_hull_meV_per_atom": 14, "magnetic_order": "none"}, "notes_on_the_results": {"notes": ["The bands are r²SCAN's, corrected by a fit to HSE06's own levels at 70 k-points. Near the edges the fit misses a point that is left out of it by about 7 meV, on average.", "The bands have a gap of 1.48 eV, against a gap of 1.10 eV in r²SCAN with spin–orbit coupling.", "Within 0.3 eV of their bottom, the conduction bands have minima at a point near k = (0, 0.45, 0.33) (6 valleys). Here k is in the reciprocal axes of the conventional cell. Valleys with a barrier of under 15 meV between them count as one.", "The undoped values hang on the gap, and the coefficient above all on the assumption that electrons and holes have the same relaxation time. At 900 K they hold only for a perfect crystal, since a real one's defects can outnumber so few carriers. At 300 and 600 K the gap is too wide for the sums to give them.", "The remaining notes are on the crystal's structure and ground state.", "Another structure of this formula, one from OQMD in space group Pmn2_1, lies 9 meV per atom below the crystal."]}, "run_times": {"this_property": ["r²SCAN single point, 2 runs (3 atoms): 6 s (144 k-points) and 11 s (600 k-points) on 4 vCPUs (AMD EPYC).", "r²SCAN single point with band energies, 3 runs (3 atoms, 144 k-points): from 6 s (bands at 35 k-points) to 8 s (bands at 127 k-points) on 4 vCPUs (AMD EPYC), summing to 20 s.", "r²SCAN+SOC single point with band energies, 4 runs (3 atoms, 144 k-points): from 8 s (bands at 72 k-points) to 11 s (bands at 36 k-points) on 4 vCPUs (AMD EPYC), summing to 39 s.", "r²SCAN+SOC single point with band energies, 2 runs (3 atoms, 144 k-points): 10 s (bands at 200 k-points) and 12 s (bands at 219 k-points) on 16 vCPUs (AMD EPYC).", "Gaussian-process model of a hybrid's correction to the bands, 3 runs: 2 s each on 4 vCPUs, summing to 6 s.", "HSE06+SOC single point with band energies, 2 runs (3 atoms, 144 k-points, light settings): 47 s (bands at 20 k-points) and 55 s (bands at 26 k-points) on 16 vCPUs (AMD EPYC).", "BoltzTraP2, band interpolation and Boltzmann transport (3 atoms, 10 bands, 494 irreducible k-points): 12 s on 4 vCPUs (Intel Xeon).", "BoltzTraP2, band interpolation and search for valleys (3 atoms, 10 bands, 494 irreducible k-points): 6 s on 4 vCPUs (Intel Xeon).", "Together these used 40 vCPU-minutes."]}}